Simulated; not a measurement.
{"formula": "Ag2BeSiSe4", "space_group": "I-4", "property": "point defect", "of": {"defect": "Li on Be's site"}, "method": {"name": "HSE06 supercell at one k-point, with the atoms held where r²SCAN left them after a search in PBEsol, and corrected for its size", "program": "VASP 6.6.1, with our DFT code for the band gap and the permittivities, and pydefect 0.10.1 for the correction", "known_error": "Only two deep acceptors' levels were checked, which were 0.06 and 0.13 eV deeper than measured."}, "notes": ["Charges from +1 to −1 were calculated, in a supercell of 48 atoms whose images lie 10.7 Å apart. There, at one mean-value k-point, away from Γ, VASP relaxed seven defect structures with PBEsol, and then, with r²SCAN, the best at each charge that the defect held. A relaxation stops, often at its first step in the second functional, once it is predicted to gain under 4 meV more in the first or 8 meV in the second, and that gain is counted. One that runs out of steps may have up to 50 meV left. The size correction (after Kumagai and Oba) uses a static permittivity of 8.9 to 9.6 by axis.", "Only the nearest neighbours are listed, so longer bonds may be left out.", "The remaining notes are on the crystal's structure and ground state.", "r²SCAN puts Cu's and Ag's filled d levels too high, so such a compound's gap is typically 0.6 to 1.1 eV too narrow, and can close."], "caution": "Some of these results are doubtful; see the notes after them.", "structure": {"cell": {"a": 5.907, "c": 10.243}, "sites": [["Ag", "2a", 0, 0, 0], ["Ag", "2c", 0, 0.5, 0.25], ["Be", "2b", 0, 0, 0.5], ["Si", "2d", 0, 0.5, 0.75], ["Se", "8g", 0.1946, 0.2484, 0.6219]], "relaxed_in": "r²SCAN", "starting_structure": "a calculated one from the Alexandria database"}, "values": {"host_band_gap_eV": 2.44, "stable_charges": [0, -1], "transition_levels": [{"charges": "0/-1", "above_valence_band_eV": null, "below_conduction_band_eV": null}]}, "ground_state": {"method": "r²SCAN", "program": "our DFT code", "energy_above_hull_meV_per_atom": 17, "magnetic_order": "none"}, "notes_on_the_results": {"notes": ["VASP then ran HSE06 on three of the defect's structures and on the perfect cell, with the atoms held. Those are the states that were stable in r²SCAN or might become so, and the hybrid hasn't tested any other charge. The valence-band top is the perfect cell's highest level, moved by r²SCAN's step from its k-point to the true top, and the gap of 2.4 eV is HSE06's by our DFT code.", "A carrier is widely spread in the hybrid. In so small a cell its exchange with itself and the size correction then make its level too deep, so that isn't settled. In our tests such acceptors came out 0.15 to 0.35 eV deeper than measured.", "As the Fermi level rises through the gap, the defect's charge goes from 0 to −1. (0/−1) isn't settled, and came out 0.34 eV above the valence-band top and 2.10 eV below the conduction-band bottom. No positive state was found to be stable in the gap (though the crossing (+1/0) lies only 0.04 eV inside the valence band).", "Counting from the valence-band top, the study from r²SCAN's energies, in the same gap, has (0/−1) at 0.19 eV.", "At a charge of −1, it has 4 Se at 2.43 Å, where Be had 4 Se at 2.24 Å. At a charge of 0, with one unpaired electron and 57% of the atoms' spin on five Se and two Ag, it has 4 Se at 2.45 Å, where Be had 4 Se at 2.24 Å.", "At a charge of 0 a carrier has a wide orbital, which in so small a cell gains up to 0.12 eV too much by exchange with itself, so it may be bound that much less.", "HSE06 often makes so wide a gap too narrow, by a few tenths of an eV or, in the widest, by over 2 eV, so levels may lie further from one edge or both than is given, and one just inside the true gap may be missed."]}, "run_times": {"this_property": ["Our DFT code, r²SCAN single point (8 atoms, 4×4×4 k-mesh): 11 s on 4 vCPUs (AMD EPYC).", "Our DFT code, HSE06 single point with band energies (8 atoms, 4×4×4 k-mesh, bands at 2 k-points): 35 s on 16 vCPUs (AMD EPYC).", "Our DFT code, r²SCAN single point with band energies (8 atoms, 5×5×5 k-mesh, bands at 4 k-points): 9 s on 4 vCPUs (AMD EPYC).", "Our DFT code, r²SCAN DFPT Γ-point phonons, permittivity and Born charges with their ground state (8 atoms, 5×5×5 k-mesh, further k-points of its own for the field's response): 58 s on 16 vCPUs (AMD EPYC).", "pydefect, finite-size charge corrections, 9 runs: 2 s each on 4 vCPUs (AMD EPYC), summing to 18 s.", "Its runs, timed or not, include those on the perfect crystal, and the semilocal search for the defect's structures."]}}